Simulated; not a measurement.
{"formula": "RbAtF", "space_group": "I4/mmm", "property": "relaxed structure and formation energy", "method": {"name": "r²SCAN+rVV10", "program": "our DFT code", "known_error": "On compounds with a large volume per atom in our tests, it missed measured formation enthalpies by 0.06 eV per atom and volumes by 1.7% on average."}, "notes": ["A learned potential took the relaxation's first steps, and DFT finished it. No distortion of lower symmetry was looked for, except any that an order of spins or orbitals brings, so the crystal may be unstable against one.", "The values with spin–orbit coupling rest on a further run, with no atom moved. All the others leave it out. In our tests on six compounds, our DFT code and VASP differed by 0.01 eV per atom on average in the coupling's effect on the formation energy.", "The hull is built from a list of measured and predicted phases of these elements, in the same method. Most of those were relaxed by a learned potential and then loosely by DFT, which in a few left the potential's cell as it was.", "The formation energy is relative to bcc Rb, solid At₂ (a calculated form, as the solid has never been made) and F₂ molecules.", "Our list of phases has no other structure of this formula, so none was compared.", "Nearly all the compounds of At from which the hull is built are copies of like elements' compounds, so a missing competing phase is likelier than usual.", "Spin–orbit coupling, left out unless a result names it, is strong in At. In our r²SCAN tests it raised four astatides' formation energies by 0.2 eV per At atom, lowered KAtF₄'s by as much, and narrowed the astatides' gaps by up to 0.9 eV.", "Astatine has no stable isotope, so this crystal is radioactive.", "Its two gaps alone don't show whether spin–orbit coupling has inverted the bands.", "With spin–orbit coupling a gap in r²SCAN+rVV10 is usually too narrow, unless the bands are inverted, so it needn't be nearer the real one than the gap without."], "caution": "Some of these results are doubtful; see the notes after them.", "structure": {"cell": {"a": 4.174, "c": 21.387}, "sites": [["Rb", "4e", 0, 0, 0.1814], ["At", "4e", 0, 0, 0.4318], ["F", "4e", 0, 0, 0.3078]], "relaxed_in": "r²SCAN+rVV10", "before_relaxation": {"source": "a guess, made by putting other elements into another crystal's structure, with its cell estimated from like compounds, by learned potentials and a fit to DFT's volumes", "space_group": "I4/mmm", "cell": {"a": 4.221, "c": 21.655}, "sites": [["Rb", "4e", 0, 0, 0.1829], ["At", "4e", 0, 0, 0.4322], ["F", "4e", 0, 0, 0.308]]}}, "values": {"formation_energy_eV_per_atom": -1.892, "energy_above_hull_meV_per_atom": 52, "band_gap_eV": 1.03, "gap_is_direct": false, "least_direct_gap_eV": 1.29, "density_g_per_cm3": 5.61, "volume_Å3_per_atom": 31.05, "magnetic_order": "none", "formation_energy_with_spin_orbit_eV_per_atom": -1.871, "band_gap_with_spin_orbit_eV": 0.64, "least_direct_gap_with_spin_orbit_eV": 0.64, "dimensions_of_bonding": 3, "is_polar": false, "nearest_neighbours_Å": {"At–F": 2.65, "Rb–F": 2.7}, "neighbours": {"Rb": "5 F (1 at 2.70 and 4 at 2.96 Å) and 4 At at 3.82 Å", "At": "1 F at 2.65 Å, 1 At at 2.92 Å (F–At–At 180°) and 4 Rb at 3.82 Å", "F": "1 At at 2.65 Å and 5 Rb (1 at 2.70 and 4 at 2.96 Å)"}, "lowest_mixture_of_other_formulas": [{"formula": "RbF", "space_group": "Fm-3m", "share_of_atoms": 0.667, "formation_energy_eV_per_atom": -2.916, "structure_is_from": "the Materials Project"}, {"formula": "At", "share_of_atoms": 0.333}], "energy_above_that_mixture_meV_per_atom": 52}, "notes_on_the_results": {"notes": ["The relaxed crystal is itself among the listed phases, one built by analogy with a form of RbIF.", "No moments survive from a start with parallel spins.", "The band gap is indirect, from the zone-boundary point k = (0.5, 0, 0.5) to the zone-boundary point k = (0, 0, 1). The least direct gap lies at the zone-boundary point k = (0, 0, 1). Here k is in the reciprocal axes of the conventional cell.", "At its size, the gap in r²SCAN+rVV10 is typically 20 to 40% too narrow, by our tests, and can be under half the real one."]}, "run_times": {"relaxation_and_ground_state": ["The learned potential PET-MAD, first guess at the structure, which DFT may not use (6 atoms): 10 s on 4 vCPUs (Intel Xeon).", "Our DFT code, r²SCAN+rVV10 single point, 3 runs (6 atoms): from 14 s (49 k-points) to 31 s (64 k-points, spin-polarised) on 4 vCPUs (Intel Xeon), summing to 67 s.", "Our DFT code, r²SCAN+rVV10 relaxation (6 atoms, 100 k-points, 11 steps): 2.6 min on 4 vCPUs (Intel Xeon).", "Our DFT code, r²SCAN+rVV10 single point with band energies, 2 runs (6 atoms, 64 k-points): 16 s (bands at 18 k-points) and 24 s (bands at 53 k-points) on 4 vCPUs (Intel Xeon).", "Our DFT code, r²SCAN+rVV10+SOC single point with band energies (6 atoms, 49 k-points, bands at 8 k-points): 51 s on 4 vCPUs (Intel Xeon).", "Our DFT code, r²SCAN+rVV10+SOC single point with band energies (6 atoms, 49 k-points, with a search for the band edges over many further k-points): 50 s on 16 vCPUs (Intel Xeon).", "Together these used 35 vCPU-minutes."]}}